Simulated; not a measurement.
{"formula": "Zr6BiSb", "space_group": "Pm-3", "property": "relaxed structure and formation energy", "method": {"name": "r²SCAN", "program": "our DFT code", "known_error": "On compounds other than oxides and halides in our tests, it missed measured formation enthalpies by 0.06 eV per atom and volumes by 1.6% on average. Its competing phases and elements may have used any of our builds. Put on one zero, their energies agreed within 0.13 meV per atom in nine of ten, but about one magnetic run in fifty ended in another state."}, "notes": ["A learned potential took the relaxation's first steps, and DFT finished it. No distortion of lower symmetry was looked for, except any that an order of spins or orbitals brings, so the crystal may be unstable against one.", "The values with spin–orbit coupling rest on a further run, with no atom moved. All the others leave it out. In our tests on six compounds, our DFT code and VASP differed by 0.01 eV per atom on average in the coupling's effect on the formation energy.", "The hull is built from a list of measured and predicted phases of these elements, in the same method. Most of those were relaxed by a learned potential and then loosely by DFT, which in a few left the potential's cell as it was.", "In our tests the cohesive energies of 22 transition metals missed by 0.4 eV per atom on average, and a compound carries its elements' errors in proportion.", "Without spin–orbit coupling, which lowers free atoms of Tl, Pb, Bi and Po, the cohesive energy is too high.", "The states at the Fermi level are averaged over about 0.1 eV.", "Our list of phases has no other structure of this formula, so none was compared."], "structure": {"cell": {"a": 5.649}, "sites": [["Zr", "6f", 0.2523, 0, 0.5], ["Bi", "1a", 0, 0, 0], ["Sb", "1b", 0.5, 0.5, 0.5]], "relaxed_in": "r²SCAN", "before_relaxation": {"source": "a calculated one from the Alexandria database", "space_group": "Pm-3", "cell": {"a": 5.664}, "sites": [["Zr", "6f", 0.2523, 0, 0.5], ["Bi", "1a", 0, 0, 0], ["Sb", "1b", 0.5, 0.5, 0.5]]}}, "values": {"formation_energy_eV_per_atom": -0.369, "energy_above_hull_meV_per_atom": 81, "cohesive_energy_eV_per_atom": 5.24, "band_gap_eV": 0.0, "states_at_fermi_level_per_eV_per_atom": 1.35, "unenhanced_sommerfeld_coefficient_mJ_per_K2_per_mol_of_atoms": 3.19, "density_g_per_cm3": 8.09, "volume_Å3_per_atom": 22.54, "magnetic_order": "none", "formation_energy_with_spin_orbit_eV_per_atom": -0.352, "band_gap_with_spin_orbit_eV": 0.0, "states_at_fermi_level_with_spin_orbit_per_eV_per_atom": 1.36, "dimensions_of_bonding": 3, "is_polar": false, "nearest_neighbours_Å": {"Zr–Zr": 2.8, "Zr–Sb": 3.15, "Zr–Bi": 3.16}, "neighbours": {"Zr": "10 Zr (1 at 2.80, 1 at 2.85 and 8 at 3.46 Å), 2 Sb at 3.15 Å and 2 Bi at 3.16 Å", "Bi": "12 Zr at 3.16 Å [icosahedron]", "Sb": "12 Zr at 3.15 Å [icosahedron]"}, "lowest_mixture_of_other_formulas": [{"formula": "Zr3Bi", "space_group": "I-4", "share_of_atoms": 0.5, "formation_energy_eV_per_atom": -0.324, "structure_is_from": "the Materials Project"}, {"formula": "Zr3Sb", "space_group": "I-4", "share_of_atoms": 0.5, "formation_energy_eV_per_atom": -0.577, "structure_is_from": "the Materials Project"}], "energy_above_that_mixture_meV_per_atom": 81}, "notes_on_the_results": {"notes": ["The formation energy is relative to ω-Zr (lower in r²SCAN than its usual form), rhombohedral Bi and rhombohedral Sb.", "No lower state came from starting with parallel or opposed spins."]}, "run_times": {"relaxation_and_ground_state": ["The learned potential PET-MAD, first guess at the structure, which DFT may not use (8 atoms): 10 s on 4 vCPUs (AMD EPYC).", "Our DFT code, r²SCAN single point, 11 runs (8 atoms): from 5 s (250 k-points, light settings) to 31 s (250 k-points, spin-polarised, light settings) on 4 vCPUs (AMD EPYC), summing to 2.7 min.", "Our DFT code, r²SCAN single point, 6 runs (16 atoms, spin-polarised, light settings): from 9 s (5×5×5 k-mesh) to 19 s (128 k-points) on 16 vCPUs (AMD EPYC), summing to 83 s.", "Our DFT code, r²SCAN relaxation (8 atoms, 250 k-points, 5 steps): 12 s on 4 vCPUs (AMD EPYC).", "Our DFT code, r²SCAN single point with band energies (8 atoms, 250 k-points, bands at 98 k-points): 16 s on 4 vCPUs (AMD EPYC).", "Our DFT code, r²SCAN single point with density of states (8 atoms, 5×5×5 k-mesh, 10×10×10 k-mesh for the density of states): 13 s on 4 vCPUs (AMD EPYC).", "Our DFT code, r²SCAN+SOC single point with density of states (8 atoms, 5×5×5 k-mesh, 10×10×10 k-mesh for the density of states): 17 s on 16 vCPUs (AMD EPYC).", "Together these used 41 vCPU-minutes."]}}